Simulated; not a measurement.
{"formula": "MnWO3", "space_group": "R-3", "property": "electric field gradients and quadrupole couplings", "method": {"name": "r²SCAN+U (U = 1.7 eV on Mn and 3 eV on W)", "program": "dft", "known_error": "In our tests on 74 crystals, none a known magnet or with a U, 83 quadrupole couplings lay typically 10% from the measured ones, but small ones can be far off, and in four salts with nearly degenerate d orbitals Fe's Mössbauer splittings were mostly 1.6 to 3 times too large."}, "notes": ["The gradients are for atoms at rest. Vzz is the tensor's principal value of largest size. A coupling is the size of eQVzz/h, for the isotope's tabulated quadrupole moment Q (Stone, IAEA, INDC(NDS)-0833, 2021).", "Spin–orbit coupling is left out, which can move the gradients at and beside W. In our tests it moved some heavy elements' by next to nothing, and Bi's in Bi₂Se₃ by over half.", "We haven't compared a gradient at W with measurement, so the known error doesn't cover it.", "The gradients are those of the magnetic state, whose order, uneven filling of the orbitals or slight distortion can give a site a gradient or an asymmetry that the structure's symmetry forbids. Where it makes a site's atoms differ, the largest is given. An NQR line leaves out the hyperfine field of that order, which would split it.", "The remaining notes are on the crystal's structure and ground state.", "The gap in r²SCAN+U may be too narrow, but a U on Mo or W can also open a gap in a crystal that is really a metal.", "The magnetic orders were compared without spin–orbit coupling, which is strong on W, and can change which is lowest.", "r²SCAN+U can choose the wrong magnetic order, or give one to a crystal that really has none."], "caution": "The crystal's structure or ground state is in some doubt; see the notes after the results.", "values": {"sites": {"Mn": {"Vzz_1e21_V_per_m2": 2.74, "asymmetry": 0.0, "Vzz_axis": "along c", "isotope": "55Mn", "quadrupole_coupling_size_MHz": 21.8, "highest_NQR_line_MHz": 6.55}, "W": {"Vzz_1e21_V_per_m2": 34.9, "asymmetry": 0.0}, "O": {"Vzz_1e21_V_per_m2": -3.73, "asymmetry": 0.13, "isotope": "17O", "quadrupole_coupling_size_MHz": 2.31, "highest_NQR_line_MHz": 0.691}}}, "structure": {"cell": {"a": 5.274, "c": 14.649}, "sites": [["Mn", "6c", 0, 0, 0.1366], ["W", "6c", 0, 0, 0.3445], ["O", "18f", 0.015, 0.3105, 0.2543]], "relaxed_in": "r²SCAN+U (U = 1.7 eV on Mn and 3 eV on W)", "starting_structure": "a calculated one from the Open Quantum Materials Database"}, "ground_state": {"method": "r²SCAN+U", "program": "dft", "energy_above_hull_meV_per_atom": 140, "magnetic_order": "ferrimagnetic"}, "notes_on_the_results": {"notes": ["By Löwdin's projections, Mn's d orbitals hold 5.25 electrons, and dxy + dx²−y² − (dxz + dyz)/2 − dz² is +0.01, with z along the axis of Vzz. These counts move charge from anions to cations, so they compare only between sites with like neighbours, and to about 0.03 electron. A positive imbalance makes Vzz more positive, but uneven p orbitals, which aren't counted, often outweigh it.", "The remaining notes are on the crystal's structure and ground state.", "The lowest calculated mixture of competing phases rests on the fitted energy of W, with which that metal's compounds are usually off by 0.1 eV for each of its atoms, and seldom by over 0.3. Alloys and other metal-rich compounds of W are left out in r²SCAN+U, and one of them might lower the mixture.", "The electrons with a U may settle in several states, and this is the lowest that a search found in this cell.", "A U works against bonds between atoms of Mo or W, and favours moments in their place: in our tests with r²SCAN, it removed the pairs of MoO₂'s measured structure, and took the real La₂Mo₂O₇ from 9 to 67 meV per atom above the hull. Here such atoms have moments and lie near enough to bond, so those moments, the structure and any gap may be false, and the crystal may seem more stable than it is."]}, "run_times": {"this_property": ["r²SCAN+U single point with electric field gradients (10 atoms, 7×7×7 k-mesh, spin-polarised): 37 s on 4 vCPUs (AMD EPYC).", "r²SCAN+U single point (10 atoms, 7×7×7 k-mesh, spin-polarised): 38 s on 4 vCPUs (AMD EPYC).", "Together these used 5.0 vCPU-minutes."]}}